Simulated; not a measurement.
{"formula": "K2UO2S2", "space_group": "C2/m", "property": "electric field gradients and quadrupole couplings", "method": {"name": "r²SCAN", "program": "dft", "known_error": "In our tests on 74 crystals, 83 quadrupole couplings of various elements lay typically 10% from the measured ones, and within 25% four times in five, though small ones can be far off."}, "notes": ["The gradients are for atoms at rest. Vzz is the tensor's principal value of largest size. A coupling is the size of eQVzz/h, for the isotope's tabulated quadrupole moment Q (Stone, IAEA, INDC(NDS)-0833, 2021). The gradients are calculated with harder PAW data than usual, which can change the gradients at elements other than U by about a tenth.", "Spin–orbit coupling is left out, which can move the gradients at and beside U. In our tests it moved some heavy elements' by next to nothing, and Bi's in Bi₂Se₃ by over half.", "The remaining notes are on the crystal's structure and ground state.", "The gap in r²SCAN is typically 20 to 30% too narrow, by our tests.", "With spin–orbit coupling a gap in r²SCAN is usually too narrow, so it needn't be nearer the real one than the gap without."], "caution": "Some of these results are doubtful; see the notes after them.", "structure": {"cell": {"a": 12.578, "b": 4.069, "c": 7.336, "beta": 120.65}, "sites": [["K", "4i", 0.1798, 0, 0.7006], ["U", "2a", 0, 0, 0], ["O", "4i", 0.1618, 0, 0.0686], ["S", "4i", 0.4525, 0, 0.7225]], "relaxed_in": "r²SCAN", "starting_structure": "a guess, made by putting other elements into another crystal's structure, and relaxing or resizing it with learned potentials"}, "values": {"sites": {"K": {"Vzz_1e21_V_per_m2": 0.33, "asymmetry": 0.9, "isotope": "39K", "quadrupole_coupling_size_MHz": 0.488, "highest_NQR_line_MHz": 0.275}, "U": {"Vzz_1e21_V_per_m2": 48.5, "asymmetry": 0.66, "Vzz_axis": "towards a neighbouring O"}, "O": {"Vzz_1e21_V_per_m2": 0.98, "asymmetry": 0.68, "isotope": "17O", "quadrupole_coupling_size_MHz": 0.607, "highest_NQR_line_MHz": 0.169}, "S": {"Vzz_1e21_V_per_m2": -5.04, "asymmetry": 0.07, "isotope": "33S", "quadrupole_coupling_size_MHz": 8.47, "highest_NQR_line_MHz": 4.24}}}, "ground_state": {"method": "r²SCAN", "program": "dft", "energy_above_hull_meV_per_atom": 0, "magnetic_order": "none"}, "notes_on_the_results": {"notes": ["Where the asymmetry is near 1, Vzz's sign and axis say little."]}, "run_times": {"this_property": ["r²SCAN single point with electric field gradients (7 atoms, 240 k-points, 800 eV cutoff): 45 s on 4 vCPUs (AMD EPYC)."]}}